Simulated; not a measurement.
{"formula": "Mn3Cr(PO4)4", "space_group": "Pm", "property": "infrared spectrum", "method": {"name": "r²SCAN+U (U = 1.7 eV on Mn and 1 eV on Cr), from the harmonic vibrations at Γ and the Born charges, with those charges from Berry phases, and with the electronic permittivity in HSE06", "program": "dft", "known_error": "In our tests of r²SCAN on 200 measured infrared and Raman lines of 41 crystals, half of the frequencies were within 1.6% and nine in ten within 7%, soft ones worst, but no intensity was compared with a measurement; none of those tests was on a magnet."}, "notes": ["In our tests HSE06's electronic permittivity was 5% below the measured one in MnO, and 7 to 25% below PBEsol+U's in four oxides.", "By symmetry, the optical modes are 42A′ + 27A″, seen in both Raman and infrared spectra.", "Only a few kinds of bond are examined in naming a mode's motion, so it may also stretch others.", "The lines are at their harmonic, transverse frequencies, and a negative one is imaginary. Stability away from Γ wasn't calculated. Intensities are areas, averaged over directions and for a mole of the formula as it's written. A relative one has the largest as 100. Brackets give the direction of the field that is absorbed. Only the main shares of the kinetic energy are given.", "The remaining notes are on the crystal's structure and ground state.", "In our tests on oxides, the gap in r²SCAN with a U missed measured ones by 0.5 eV on average, and was about as often too wide as too narrow.", "r²SCAN+U can choose the wrong magnetic order, or give one to a crystal that really has none."], "caution": "Some of these results are doubtful; see the notes after them.", "structure": {"cell": {"a": 4.769, "b": 5.852, "c": 9.665, "beta": 90.91}, "sites": [["Mn", "1a", 0, 0, 0], ["Mn", "1a", 0.338, 0, 0.4948], ["Mn", "1b", 0.4971, 0.5, 0.9334], ["Cr", "1b", 0.8627, 0.5, 0.441], ["P", "1a", 0.5194, 0, 0.8108], ["P", "1a", 0.8077, 0, 0.3094], ["P", "1b", 0.0307, 0.5, 0.1226], ["P", "1b", 0.3088, 0.5, 0.6231], ["O", "1a", 0.1268, 0, 0.3333], ["O", "1a", 0.2041, 0, 0.8362], ["O", "1a", 0.5638, 0, 0.6543], ["O", "1a", 0.7589, 0, 0.153], ["O", "1b", 0.0867, 0.5, 0.2772], ["O", "1b", 0.2509, 0.5, 0.7773], ["O", "1b", 0.6198, 0.5, 0.5995], ["O", "1b", 0.7131, 0.5, 0.0955], ["O", "2c", 0.1753, 0.2952, 0.0507], ["O", "2c", 0.1502, 0.2985, 0.5479], ["O", "2c", 0.6703, 0.2051, 0.8799], ["O", "2c", 0.6654, 0.2077, 0.3801]], "relaxed_in": "r²SCAN+U (U = 1.7 eV on Mn and 1 eV on Cr)", "starting_structure": "a calculated one from the Materials Project"}, "values": {"infrared_active_lines": 69, "strongest_line_cm-1": null, "as_calculated_for_the_unstable_structure": {"strongest_line_cm-1": 917, "its_intensity_km_per_mol": 2642, "total_intensity_km_per_mol": 23428, "highest_polar_longitudinal_frequency_cm-1": 1226, "lines": [{"frequency_cm-1": -35, "symmetry": "A″ (∥ b)", "relative_intensity": 0, "raman_active": true, "kinetic_energy": "O 74%, P 18%"}, {"frequency_cm-1": 80, "symmetry": "A′ (⊥ b)", "relative_intensity": 0, "raman_active": true, "kinetic_energy": "O 46%, Mn 27%, P 19%"}, {"frequency_cm-1": 103, "symmetry": "A″ (∥ b)", "relative_intensity": 0, "raman_active": true, "kinetic_energy": "O 60%, Mn 22%"}, {"frequency_cm-1": 146, "symmetry": "A″ (∥ b)", "relative_intensity": 0, "raman_active": true, "kinetic_energy": "O 62%, Mn 21%, P 17%"}, {"frequency_cm-1": 150, "symmetry": "A′ (⊥ b)", "relative_intensity": 0, "raman_active": true, "kinetic_energy": "Mn 38%, O 34%, P 23%"}, {"frequency_cm-1": 163, "symmetry": "A′ (⊥ b)", "relative_intensity": 0, "raman_active": true, "kinetic_energy": "Mn 48%, O 31%, P 19%"}, {"frequency_cm-1": 166, "symmetry": "A″ (∥ b)", "relative_intensity": 0, "raman_active": true, "kinetic_energy": "O 82%", "motion": "turns PO₄ groups"}, {"frequency_cm-1": 180, "symmetry": "A′ (⊥ b)", "relative_intensity": 6, "raman_active": true, "kinetic_energy": "Mn 48%, O 33%, P 15%"}, {"frequency_cm-1": 188, "symmetry": "A″ (∥ b)", "relative_intensity": 0, "raman_active": true, "kinetic_energy": "O 60%, Mn 18%, P 16%"}, {"frequency_cm-1": 189, "symmetry": "A′ (⊥ b)", "relative_intensity": 2, "raman_active": true, "kinetic_energy": "O 49%, Mn 28%"}, {"frequency_cm-1": 197, "symmetry": "A″ (∥ b)", "relative_intensity": 0, "raman_active": true, "kinetic_energy": "O 75%, Mn 19%", "motion": "turns PO₄ groups"}, {"frequency_cm-1": 206, "symmetry": "A′ (⊥ b)", "relative_intensity": 0, "raman_active": true, "kinetic_energy": "O 51%, Mn 26%"}, {"frequency_cm-1": 230, "symmetry": "A′ (⊥ b)", "relative_intensity": 2, "raman_active": true, "kinetic_energy": "Mn 51%, O 43%"}, {"frequency_cm-1": 236, "symmetry": "A″ (∥ b)", "relative_intensity": 0, "raman_active": true, "kinetic_energy": "O 93%", "motion": "turns PO₄ groups"}, {"frequency_cm-1": 239, "symmetry": "A′ (⊥ b)", "relative_intensity": 8, "raman_active": true, "kinetic_energy": "O 48%, Mn 39%"}, {"frequency_cm-1": 240, "symmetry": "A″ (∥ b)", "relative_intensity": 0, "raman_active": true, "kinetic_energy": "O 75%"}, {"frequency_cm-1": 242, "symmetry": "A′ (⊥ b)", "relative_intensity": 1, "raman_active": true, "kinetic_energy": "O 60%, Mn 27%"}, {"frequency_cm-1": 248, "symmetry": "A″ (∥ b)", "relative_intensity": 16, "raman_active": true, "kinetic_energy": "O 63%, Mn 26%"}, {"frequency_cm-1": 254, "symmetry": "A″ (∥ b)", "relative_intensity": 18, "raman_active": true, "kinetic_energy": "O 57%, Mn 36%"}, {"frequency_cm-1": 268, "symmetry": "A″ (∥ b)", "relative_intensity": 0, "raman_active": true, "kinetic_energy": "O 70%, Cr 24%", "motion": "turns PO₄ groups"}, {"frequency_cm-1": 279, "symmetry": "A′ (⊥ b)", "relative_intensity": 5, "raman_active": true, "kinetic_energy": "O 43%, Cr 38%"}, {"frequency_cm-1": 299, "symmetry": "A″ (∥ b)", "relative_intensity": 0, "raman_active": true, "kinetic_energy": "O 52%, Mn 38%"}, {"frequency_cm-1": 304, "symmetry": "A′ (⊥ b)", "relative_intensity": 0, "raman_active": true, "kinetic_energy": "O 64%, P 33%", "motion": "shifts PO₄ groups"}, {"frequency_cm-1": 306, "symmetry": "A″ (∥ b)", "relative_intensity": 3, "raman_active": true, "kinetic_energy": "O 69%"}, {"frequency_cm-1": 317, "symmetry": "A′ (⊥ b)", "relative_intensity": 0, "raman_active": true, "kinetic_energy": "O 56%, Mn 26%"}, {"frequency_cm-1": 318, "symmetry": "A″ (∥ b)", "relative_intensity": 11, "raman_active": true, "kinetic_energy": "O 92%"}, {"frequency_cm-1": 326, "symmetry": "A″ (∥ b)", "relative_intensity": 3, "raman_active": true, "kinetic_energy": "O 81%", "motion": "turns PO₄ groups"}, {"frequency_cm-1": 342, "symmetry": "A′ (⊥ b)", "relative_intensity": 6, "raman_active": true, "kinetic_energy": "O 59%, Cr 16%"}, {"frequency_cm-1": 355, "symmetry": "A′ (⊥ b)", "relative_intensity": 2, "raman_active": true, "kinetic_energy": "O 80%"}, {"frequency_cm-1": 360, "symmetry": "A′ (⊥ b)", "relative_intensity": 0, "raman_active": true, "kinetic_energy": "O 83%", "motion": "turns PO₄ groups"}, {"frequency_cm-1": 380, "symmetry": "A″ (∥ b)", "relative_intensity": 0, "raman_active": true, "kinetic_energy": "O 96%", "motion": "bends PO₄ groups"}, {"frequency_cm-1": 395, "symmetry": "A′ (⊥ b)", "relative_intensity": 48, "raman_active": true, "kinetic_energy": "O 44%, Cr 28%, Mn 21%"}, {"frequency_cm-1": 397, "symmetry": "A″ (∥ b)", "relative_intensity": 4, "raman_active": true, "kinetic_energy": "O 92%", "motion": "bends PO₄ groups"}, {"frequency_cm-1": 403, "symmetry": "A′ (⊥ b)", "relative_intensity": 1, "raman_active": true, "kinetic_energy": "O 45%, Mn 23%, Cr 17%"}, {"frequency_cm-1": 407, "symmetry": "A″ (∥ b)", "relative_intensity": 0, "raman_active": true, "kinetic_energy": "O 97%", "motion": "bends PO₄ groups"}, {"frequency_cm-1": 425, "symmetry": "A′ (⊥ b)", "relative_intensity": 15, "raman_active": true, "kinetic_energy": "O 53%, Mn 35%"}, {"frequency_cm-1": 431, "symmetry": "A″ (∥ b)", "relative_intensity": 21, "raman_active": true, "kinetic_energy": "O 83%", "motion": "stretches Mn–O"}, {"frequency_cm-1": 499, "symmetry": "A″ (∥ b)", "relative_intensity": 3, "raman_active": true, "kinetic_energy": "O 64%, P 28%", "motion": "bends PO₄ groups"}, {"frequency_cm-1": 504, "symmetry": "A″ (∥ b)", "relative_intensity": 24, "raman_active": true, "kinetic_energy": "O 70%, P 28%", "motion": "bends PO₄ groups"}, {"frequency_cm-1": 515, "symmetry": "A′ (⊥ b)", "relative_intensity": 0, "raman_active": true, "kinetic_energy": "O 90%", "motion": "bends PO₄ groups"}, {"frequency_cm-1": 527, "symmetry": "A′ (⊥ b)", "relative_intensity": 1, "raman_active": true, "kinetic_energy": "O 94%", "motion": "bends PO₄ groups"}, {"frequency_cm-1": 530, "symmetry": "A′ (⊥ b)", "relative_intensity": 14, "raman_active": true, "kinetic_energy": "O 93%", "motion": "bends PO₄ groups"}, {"frequency_cm-1": 537, "symmetry": "A′ (⊥ b)", "relative_intensity": 16, "raman_active": true, "kinetic_energy": "O 90%", "motion": "bends PO₄ groups"}, {"frequency_cm-1": 545, "symmetry": "A″ (∥ b)", "relative_intensity": 0, "raman_active": true, "kinetic_energy": "O 75%, P 21%", "motion": "bends PO₄ groups"}, {"frequency_cm-1": 552, "symmetry": "A″ (∥ b)", "relative_intensity": 1, "raman_active": true, "kinetic_energy": "O 77%, P 22%", "motion": "bends PO₄ groups"}, {"frequency_cm-1": 583, "symmetry": "A′ (⊥ b)", "relative_intensity": 9, "raman_active": true, "kinetic_energy": "O 68%, P 23%", "motion": "bends PO₄ groups"}, {"frequency_cm-1": 590, "symmetry": "A′ (⊥ b)", "relative_intensity": 2, "raman_active": true, "kinetic_energy": "O 65%, P 25%", "motion": "bends PO₄ groups"}, {"frequency_cm-1": 599, "symmetry": "A′ (⊥ b)", "relative_intensity": 2, "raman_active": true, "kinetic_energy": "O 72%, P 20%", "motion": "bends PO₄ groups"}, {"frequency_cm-1": 604, "symmetry": "A′ (⊥ b)", "relative_intensity": 2, "raman_active": true, "kinetic_energy": "O 68%, P 23%", "motion": "bends PO₄ groups"}, {"frequency_cm-1": 645, "symmetry": "A′ (⊥ b)", "relative_intensity": 20, "raman_active": true, "kinetic_energy": "O 69%, P 27%", "motion": "bends PO₄ groups"}, {"frequency_cm-1": 660, "symmetry": "A′ (⊥ b)", "relative_intensity": 3, "raman_active": true, "kinetic_energy": "O 69%, P 25%", "motion": "bends PO₄ groups"}, {"frequency_cm-1": 680, "symmetry": "A′ (⊥ b)", "relative_intensity": 12, "raman_active": true, "kinetic_energy": "O 64%, P 24%", "motion": "bends PO₄ groups"}, {"frequency_cm-1": 689, "symmetry": "A′ (⊥ b)", "relative_intensity": 6, "raman_active": true, "kinetic_energy": "O 67%, P 23%", "motion": "bends PO₄ groups"}, {"frequency_cm-1": 885, "symmetry": "A″ (∥ b)", "relative_intensity": 67, "raman_active": true, "kinetic_energy": "O 60%, P 39%", "motion": "stretches P–O antisymmetrically"}, {"frequency_cm-1": 917, "symmetry": "A″ (∥ b)", "relative_intensity": 100, "raman_active": true, "kinetic_energy": "O 59%, P 41%", "motion": "stretches P–O antisymmetrically"}, {"frequency_cm-1": 950, "symmetry": "A′ (⊥ b)", "relative_intensity": 8, "raman_active": true, "kinetic_energy": "O 90%", "motion": "stretches P–O"}, {"frequency_cm-1": 954, "symmetry": "A″ (∥ b)", "relative_intensity": 14, "raman_active": true, "kinetic_energy": "O 59%, P 41%", "motion": "stretches P–O antisymmetrically"}, {"frequency_cm-1": 962, "symmetry": "A′ (⊥ b)", "relative_intensity": 9, "raman_active": true, "kinetic_energy": "O 92%", "motion": "stretches P–O"}, {"frequency_cm-1": 978, "symmetry": "A″ (∥ b)", "relative_intensity": 6, "raman_active": true, "kinetic_energy": "O 57%, P 42%", "motion": "stretches P–O antisymmetrically"}, {"frequency_cm-1": 988, "symmetry": "A′ (⊥ b)", "relative_intensity": 7, "raman_active": true, "kinetic_energy": "O 92%", "motion": "stretches P–O"}, {"frequency_cm-1": 996, "symmetry": "A′ (⊥ b)", "relative_intensity": 45, "raman_active": true, "kinetic_energy": "O 78%, P 22%", "motion": "stretches P–O"}, {"frequency_cm-1": 1001, "symmetry": "A′ (⊥ b)", "relative_intensity": 32, "raman_active": true, "kinetic_energy": "O 82%, P 17%", "motion": "stretches P–O"}, {"frequency_cm-1": 1022, "symmetry": "A′ (⊥ b)", "relative_intensity": 95, "raman_active": true, "kinetic_energy": "O 65%, P 35%", "motion": "stretches P–O antisymmetrically"}, {"frequency_cm-1": 1041, "symmetry": "A′ (⊥ b)", "relative_intensity": 57, "raman_active": true, "kinetic_energy": "O 65%, P 34%", "motion": "stretches P–O antisymmetrically"}, {"frequency_cm-1": 1059, "symmetry": "A′ (⊥ b)", "relative_intensity": 3, "raman_active": true, "kinetic_energy": "O 68%, P 32%", "motion": "stretches P–O antisymmetrically"}, {"frequency_cm-1": 1080, "symmetry": "A′ (⊥ b)", "relative_intensity": 48, "raman_active": true, "kinetic_energy": "O 64%, P 36%", "motion": "stretches P–O antisymmetrically"}, {"frequency_cm-1": 1096, "symmetry": "A′ (⊥ b)", "relative_intensity": 74, "raman_active": true, "kinetic_energy": "O 65%, P 34%", "motion": "stretches P–O antisymmetrically"}, {"frequency_cm-1": 1126, "symmetry": "A′ (⊥ b)", "relative_intensity": 23, "raman_active": true, "kinetic_energy": "O 65%, P 35%", "motion": "stretches P–O antisymmetrically"}, {"frequency_cm-1": 1200, "symmetry": "A′ (⊥ b)", "relative_intensity": 0, "raman_active": true, "kinetic_energy": "O 61%, P 39%", "motion": "stretches P–O antisymmetrically"}]}}, "ground_state": {"method": "r²SCAN+U", "program": "dft", "energy_above_hull_meV_per_atom": 23, "magnetic_order": "ferrimagnetic"}, "notes_on_the_results": {"notes": ["The second strongest line, at 1022 cm⁻¹, is 95% as strong as the strongest, so a small error could make them change places. No line or strength counts as a value, since the structure is unstable.", "The Born charges, as means over directions and each element's atoms, are 3.57 for Mn, 3.48 for Cr, 4.13 for P and −1.92 for O. A line's dipole needn't follow from the mean Born charges, since their principal values run from 3.42 to 4.96 for P and from −4.09 to −0.93 for O.", "An imaginary frequency means that in r²SCAN+U the crystal would distort along that vibration. Moving the atoms along the vibration at 35i cm⁻¹ would lower the space group to P1.", "The remaining notes are on the crystal's structure and ground state.", "In rougher runs, whose k-points may differ, another magnetic order lies only 2.3 meV per Mn or Cr atom above the one that is given, and has a gap in r²SCAN+U that is about 0.4 eV narrower."]}, "run_times": {"this_property": ["r²SCAN+U finite-difference Γ-point phonons with their ground state, 2 runs (24 atoms, spin-polarised): 32 min (80 k-points) and 1.9 h (320 k-points) on 16 vCPUs (Intel Xeon).", "r²SCAN+U single point with Berry-phase polarisation, 89 runs (24 atoms, 224 k-points, spin-polarised): 41 s to 3.7 min each on 16 vCPUs (Intel Xeon), summing to 2.4 h.", "HSE06 single point (24 atoms, 36 k-points, spin-polarised): 13 min on 16 vCPUs (Intel Xeon).", "HSE06 DFPT permittivity and Born charges with their ground state (24 atoms, 36 k-points, further k-points of its own for the field's response, spin-polarised): 12 min on 32 vCPUs (Intel Xeon).", "Together these used 88 vCPU-hours."]}}